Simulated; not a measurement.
{"formula": "Y3Fe3Bi", "space_group": "P6_3/m", "property": "Bader charges", "method": {"name": "r²SCAN, with Bader's analysis of the density", "program": "our DFT code", "known_error": "In our tests on over 100 crystals, our DFT code's and VASP's mean charges of an element differed by 0.01 e in the median, and by about 0.3 e at most, in perchlorates, where our DFT code's match a calculation with all the electrons."}, "notes": ["A Bader charge is not an oxidation state: in a salt it's usually smaller, and in an alloy it also counts how the atoms share the space.", "Our own script averages the atoms' charges, and gives any maximum of the density on a bond between two like atoms of a non-metal or metalloid to those atoms.", "Electrons between the atoms, as in an electride, count as an atom's unless the density has a maximum there.", "The values leave out spin–orbit coupling.", "The remaining notes are on the crystal's structure and ground state.", "r²SCAN puts the magnetic metals Cr, Fe and Co too low in energy beside many of their compounds, so one that has been made can seem unstable, most of all where that element is among its competing phases.", "r²SCAN can give a metal moments that are too large, or that the real one lacks, and can choose the wrong order."], "values": {"mean_charges_e": {"Y": 1.47, "Fe": -0.81, "Bi": -1.97}, "mean_basin_volumes_Å3": {"Y": 19.0, "Fe": 19.7, "Bi": 45.6}}, "structure": {"cell": {"a": 9.278, "c": 4.335}, "sites": [["Y", "6h", 0.3979, 0.0813, 0.25], ["Fe", "6h", 0.0221, 0.8654, 0.25], ["Bi", "2c", "1/3", "2/3", 0.25]], "relaxed_in": "r²SCAN", "starting_structure": "a calculated one from the Alexandria database"}, "ground_state": {"method": "r²SCAN", "program": "our DFT code", "energy_above_hull_meV_per_atom": 111, "magnetic_order": "ferromagnetic"}, "run_times": {"this_property": ["Our DFT code, r²SCAN single point with Bader charges (14 atoms, 432 k-points, spin-polarised): 70 s on 16 vCPUs (Intel Xeon)."]}}